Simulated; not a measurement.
{"formula": "Ge2ON2", "space_group": "Cmc2_1", "property": "electric field gradients and quadrupole couplings", "method": {"name": "r²SCAN", "program": "our DFT code", "known_error": "In our tests on 74 crystals, 83 quadrupole couplings of various elements lay typically 10% from the measured ones, and within 25% four times in five, though small ones can be far off."}, "notes": ["The gradients are for atoms at rest. Vzz is the tensor's principal value of largest size. A coupling is the size of eQVzz/h, for the isotope's tabulated quadrupole moment Q (Stone, IAEA, INDC(NDS)-0833, 2021).", "The remaining notes are on the crystal's structure and ground state.", "The gap in r²SCAN is typically 20 to 30% too narrow, by our tests."], "caution": "Some of these results are doubtful; see the notes after them.", "values": {"sites": {"Ge": {"Vzz_1e21_V_per_m2": -1.96, "asymmetry": 0.92, "isotope": "73Ge", "quadrupole_coupling_size_MHz": 9.28, "highest_NQR_line_MHz": 1.44}, "O": {"Vzz_1e21_V_per_m2": 12.1, "asymmetry": 0.38, "isotope": "17O", "quadrupole_coupling_size_MHz": 7.49, "highest_NQR_line_MHz": 2.19}, "N": {"Vzz_1e21_V_per_m2": -7.83, "asymmetry": 0.05, "Vzz_axis": "at 84° to its shortest bond (to Ge)", "isotope": "14N", "quadrupole_coupling_size_MHz": 3.87, "highest_NQR_line_MHz": 2.95}}}, "structure": {"cell": {"a": 9.33, "b": 5.775, "c": 5.124}, "sites": [["Ge", "8b", 0.1751, 0.1542, 0], ["O", "4a", 0, 0.2404, 0.0817], ["N", "8b", 0.2083, 0.1283, 0.6508]], "relaxed_in": "r²SCAN", "starting_structure": "a measured one from the Crystallography Open Database"}, "ground_state": {"method": "r²SCAN", "program": "our DFT code", "energy_above_hull_meV_per_atom": 4, "magnetic_order": "none"}, "notes_on_the_results": {"notes": ["By Löwdin's projections, N's p orbital along the axis of Vzz holds 1.73 electrons, and the two across it 1.38 each on average. These counts move charge from anions to cations, so they compare only between sites with like neighbours, and to about 0.03 electron. They can explain a change of tens of percent in a gradient, but no smaller one.", "Where the asymmetry is near 1, Vzz's sign and axis say little.", "The remaining notes are on the crystal's structure and ground state.", "Only estimates put some other structures of this formula higher, so one may still be lower. They rest partly on a stored DFT result in VASP's r²SCAN, shifted by a fit to the scale of our DFT code's r²SCAN, and partly on structures that a learned potential relaxed, and DFT didn't."]}, "run_times": {"this_property": ["Our DFT code, r²SCAN single point with electric field gradients (10 atoms, 256 k-points): 16 s on 4 vCPUs (Intel Xeon).", "Our DFT code, r²SCAN single point (10 atoms, 256 k-points): 11 s on 4 vCPUs (AMD EPYC).", "Together these used 1.8 vCPU-minutes."]}}